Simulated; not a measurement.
{"material": "amorphous Ti₀.₈Tb₀.₂O₁.₁₆N₀.₅ on GaN", "family": "amorphous insulators on GaN and silicon carbide", "design": {"channel": "GaN", "host": "Ti", "guest": "Tb", "share": 0.2, "nitrogen": 0.3}, "what": "one periodic stack of amorphous Ti₀.₈Tb₀.₂O₁.₁₆N₀.₅ and GaN(0001), with two interfaces", "formula": "Ga120Tb8Ti32H18N142O52", "method": "Quenched from the melt with the learned potential PET-MAD, and partly relaxed in r²SCAN (our DFT code) with the channel's inner planes held. The barriers use this stack's line-up, HSE06 edges for the channel, and dielectric-dependent PBE0 edges for the vibrating glass. The channel is two mirrored halves, whose backs are capped with hydrogen and face each other across a gap.", "check_against_measurements": {"summary": "Barriers for holes were compared with 18 photoemission values from three groups, mostly of simple oxides on GaN. A change of insulator within one group's values was 0.63 eV off, against 1.03 eV for predicting no change, but among the metal oxides alone it was hardly better than predicting no change. Barriers for electrons failed the same check (1.6 eV off, no better than no change), and oxynitrides, the interface's own dipole and the other properties are unchecked.", "properties": {"barrier for holes": {"bar": "missed, with an error in a change of 0.63 eV, where 0.5 was allowed and predicting no change gives 1.03", "least_change_taken_as_resolved": "0.65 eV"}}, "failed": {"barrier for electrons": "an error in a change of 1.63 eV, against a bar of 0.50 and 1.60 for predicting no change"}}, "known_limit": "Against 12 measured cases on GaN and SiC, ten of this method's conduction edges were within about 0.8 eV, as often high as low. MgO's was about 3 eV too low, and that of an oxide of Al and Ti 1.5 eV too high. So a change in the barrier for electrons between insulators was no better than predicting none. Where our DFT code holds a lanthanide's 4f shell in the core, it uses pslibrary's PAW files with an added f projector. That projector was set by agreement with VASP, so a repeat in VASP isn't wholly independent.", "caveats": ["The learned potential treated Tb as Y. DFT has Tb with its 4f shell in the core, so the edges leave out any 4f levels.", "By our own rule, a cell is partly crystallised if its cations' strongest Bragg peak is over half a perfect crystal's. Glassy ones have 0.15 to 0.4 of it, and some lie between.", "The hybrid's gaps of these glasses can miss those of real films by about 2 eV either way. Silica's is 9.9 eV against a measured 8.9 (Afanas'ev and Stesmans, 2000), and MgO's barriers on GaN are 2.3 eV for holes and 0.1 for electrons, against a measured 1.2 and 2.8 (Supardan and colleagues, 2019)."], "against_photoemission": "This very pair wasn't compared. In the check's TiO₂ on GaN, the insulator's conduction edge over the channel's valence edge is 0.53 eV above one group's measured value, and the barrier for holes is 0.34 eV above one group's measured value. Nitrogen moves the valence edge, and this design may miss by another amount.", "quench_ps": 13.8, "partly_crystallised": false, "strongest_bragg_peak_of_the_cations": 0.42, "barriers_ev": {"electrons": 0.375, "holes": -0.316}, "r2scan_gap_at_one_k_point_ev": 1.711, "largest_force_left_ev_angstrom": 0.088, "structure_from_learned_potential": {"lattice_angstrom": [[9.567, 5.524, 0.0], [-9.567, 5.524, 0.0], [0.0, 0.0, 44.137]], "sites_fractional": [["Ga", 0.9998, 0.5034, 0.634], ["Ga", 0.166, 0.8417, 0.6373], ["Ga", 0.9995, 0.0051, 0.6362], ["Ga", 0.1649, 0.3358, 0.6338], ["Ga", 0.3318, 0.6703, 0.6348], ["Ga", 0.3318, 0.1713, 0.6342], ["Ga", 0.4975, 0.5034, 0.6334], ["Ga", 0.6625, 0.8349, 0.6348], ["Ga", 0.5017, 0.0115, 0.6375], ["Ga", 0.6689, 0.3393, 0.636], ["Ga", 0.8286, 0.6676, 0.6342], ["Ga", 0.8325, 0.171, 0.6355], ["N", 0.1662, 0.6746, 0.6219], ["N", 0.3335, 0.0049, 0.6215], ["N", 0.1647, 0.1686, 0.62], ["N", 0.3308, 0.5038, 0.6201], ["N", 0.4972, 0.8413, 0.6219], ["N", 0.5011, 0.3374, 0.621], ["N", 0.663, 0.6697, 0.6198], ["N", 0.8309, 0.0017, 0.6219], ["N", 0.6668, 0.1713, 0.6212], ["N", 0.8338, 0.5036, 0.6202], ["N", 0.9976, 0.8367, 0.6223], ["N", 0.9992, 0.3362, 0.6199], ["Ga", 0.1667, 0.6681, 0.5771], ["Ga", 0.3337, 0.0002, 0.5772], ["Ga", 0.1663, 0.1666, 0.5763], ["Ga", 0.3328, 0.5004, 0.5762], ["Ga", 0.4997, 0.835, 0.5772], ["Ga", 0.5006, 0.3337, 0.5766], ["Ga", 0.6663, 0.6672, 0.5761], ["Ga", 0.8333, 0.0003, 0.5772], ["Ga", 0.6664, 0.1669, 0.5771], ["Ga", 0.8331, 0.5, 0.5764], ["Ga", 0.0002, 0.8341, 0.5773], ["Ga", 0.9997, 0.3334, 0.5763], ["N", 0.0, 0.5, 0.5623], ["N", 0.1667, 0.8333, 0.5623], ["N", 0.0, 0.0, 0.5623], ["N", 0.1667, 0.3333, 0.5623], ["N", 0.3333, 0.6667, 0.5623], ["N", 0.3333, 0.1667, 0.5623], ["N", 0.5, 0.5, 0.5623], ["N", 0.6667, 0.8333, 0.5623], ["N", 0.5, 0.0, 0.5623], ["N", 0.6667, 0.3333, 0.5623], ["N", 0.8333, 0.6667, 0.5623], ["N", 0.8333, 0.1667, 0.5623], ["Ga", 0.0, 0.5, 0.518], ["Ga", 0.1667, 0.8333, 0.518], ["Ga", 0.0, 0.0, 0.518], ["Ga", 0.1667, 0.3333, 0.518], ["Ga", 0.3333, 0.6667, 0.518], ["Ga", 0.3333, 0.1667, 0.518], ["Ga", 0.5, 0.5, 0.518], ["Ga", 0.6667, 0.8333, 0.518], ["Ga", 0.5, 0.0, 0.518], ["Ga", 0.6667, 0.3333, 0.518], ["Ga", 0.8333, 0.6667, 0.518], ["Ga", 0.8333, 0.1667, 0.518], ["N", 0.1667, 0.6667, 0.5035], ["N", 0.3333, 1.0, 0.5035], ["N", 0.1667, 0.1667, 0.5035], ["N", 0.3333, 0.5, 0.5035], ["N", 0.5, 0.8333, 0.5035], ["N", 0.5, 0.3333, 0.5035], ["N", 0.6667, 0.6667, 0.5035], ["N", 0.8333, 1.0, 0.5035], ["N", 0.6667, 0.1667, 0.5035], ["N", 0.8333, 0.5, 0.5035], ["N", 0.0, 0.8333, 0.5035], ["N", 1.0, 0.3333, 0.5035], ["Ga", 0.1667, 0.6667, 0.4592], ["Ga", 0.3333, 1.0, 0.4592], ["Ga", 0.1667, 0.1667, 0.4592], ["Ga", 0.3333, 0.5, 0.4592], ["Ga", 0.5, 0.8333, 0.4592], ["Ga", 0.5, 0.3333, 0.4592], ["Ga", 0.6667, 0.6667, 0.4592], ["Ga", 0.8333, 1.0, 0.4592], ["Ga", 0.6667, 0.1667, 0.4592], ["Ga", 0.8333, 0.5, 0.4592], ["Ga", 0.0, 0.8333, 0.4592], ["Ga", 1.0, 0.3333, 0.4592], ["N", 0.0, 0.5, 0.4447], ["N", 0.1667, 0.8333, 0.4447], ["N", 0.0, 0.0, 0.4447], ["N", 0.1667, 0.3333, 0.4447], ["N", 0.3333, 0.6667, 0.4447], ["N", 0.3333, 0.1667, 0.4447], ["N", 0.5, 0.5, 0.4447], ["N", 0.6667, 0.8333, 0.4447], ["N", 0.5, 0.0, 0.4447], ["N", 0.6667, 0.3333, 0.4447], ["N", 0.8333, 0.6667, 0.4447], ["N", 0.8333, 0.1667, 0.4447], ["Ga", 0.0, 0.5, 0.4003], ["Ga", 0.1667, 0.8333, 0.4003], ["Ga", 0.0, 0.0, 0.4003], ["Ga", 0.1667, 0.3333, 0.4003], ["Ga", 0.3333, 0.6667, 0.4003], ["Ga", 0.3333, 0.1667, 0.4003], ["Ga", 0.5, 0.5, 0.4003], ["Ga", 0.6667, 0.8333, 0.4003], ["Ga", 0.5, 0.0, 0.4003], ["Ga", 0.6667, 0.3333, 0.4003], ["Ga", 0.8333, 0.6667, 0.4003], ["Ga", 0.8333, 0.1667, 0.4003], ["N", 0.1667, 0.6667, 0.3858], ["N", 0.3333, 1.0, 0.3858], ["N", 0.1667, 0.1667, 0.3858], ["N", 0.3333, 0.5, 0.3858], ["N", 0.5, 0.8333, 0.3858], ["N", 0.5, 0.3333, 0.3858], ["N", 0.6667, 0.6667, 0.3858], ["N", 0.8333, 1.0, 0.3858], ["N", 0.6667, 0.1667, 0.3858], ["N", 0.8333, 0.5, 0.3858], ["N", 0.0, 0.8333, 0.3858], ["N", 1.0, 0.3333, 0.3858], ["H", 0.3333, 1.0, 0.3627], ["H", 0.1667, 0.1667, 0.3627], ["H", 0.3333, 0.5, 0.3627], ["H", 0.5, 0.8333, 0.3627], ["H", 0.6667, 0.6667, 0.3627], ["H", 0.6667, 0.1667, 0.3627], ["H", 0.8333, 0.5, 0.3627], ["H", 0.0, 0.8333, 0.3627], ["H", 1.0, 0.3333, 0.3627], ["Ga", 0.9999, 0.4965, 0.0012], ["Ga", 0.1653, 0.8304, 0.0027], ["Ga", 0.9975, 0.9977, 0.0024], ["Ga", 0.1684, 0.336, 0.0014], ["Ga", 0.3347, 0.6652, 0.0008], ["Ga", 0.3333, 0.1646, 0.9973], ["Ga", 0.5002, 0.5, 0.9999], ["Ga", 0.6664, 0.8329, 0.9967], ["Ga", 0.4989, 0.9985, 0.9988], ["Ga", 0.6679, 0.3322, 0.9991], ["Ga", 0.8326, 0.6626, 0.0013], ["Ga", 0.8335, 0.1619, 0.9985], ["N", 0.1663, 0.6638, 0.0146], ["N", 0.3334, 0.0001, 0.0143], ["N", 0.1682, 0.1658, 0.0132], ["N", 0.3357, 0.5003, 0.016], ["N", 0.5012, 0.8343, 0.014], ["N", 0.4988, 0.3301, 0.0138], ["N", 0.6674, 0.6674, 0.0135], ["N", 0.8311, 0.9974, 0.0149], ["N", 0.6672, 0.1645, 0.0129], ["N", 0.8328, 0.4968, 0.0153], ["N", 0.9985, 0.8308, 0.0156], ["N", 0.9973, 0.3289, 0.0148], ["Ga", 0.1669, 0.6659, 0.0592], ["Ga", 0.3344, 0.0012, 0.0586], ["Ga", 0.1678, 0.1668, 0.0585], ["Ga", 0.3342, 0.5004, 0.0594], ["Ga", 0.501, 0.8339, 0.0582], ["Ga", 0.4998, 0.3328, 0.0582], ["Ga", 0.6665, 0.6674, 0.0583], ["Ga", 0.832, 0.9995, 0.0587], ["Ga", 0.667, 0.1664, 0.058], ["Ga", 0.8329, 0.4993, 0.0592], ["Ga", 0.9995, 0.8328, 0.0596], ["Ga", 0.9991, 0.3321, 0.0589], ["N", 0.0, 0.5, 0.0733], ["N", 0.1667, 0.8333, 0.0733], ["N", 0.0, 0.0, 0.0733], ["N", 0.1667, 0.3333, 0.0733], ["N", 0.3333, 0.6667, 0.0733], ["N", 0.3333, 0.1667, 0.0733], ["N", 0.5, 0.5, 0.0733], ["N", 0.6667, 0.8333, 0.0733], ["N", 0.5, 0.0, 0.0733], ["N", 0.6667, 0.3333, 0.0733], ["N", 0.8333, 0.6667, 0.0733], ["N", 0.8333, 0.1667, 0.0733], ["Ga", 0.0, 0.5, 0.1177], ["Ga", 0.1667, 0.8333, 0.1177], ["Ga", 0.0, 0.0, 0.1177], ["Ga", 0.1667, 0.3333, 0.1177], ["Ga", 0.3333, 0.6667, 0.1177], ["Ga", 0.3333, 0.1667, 0.1177], ["Ga", 0.5, 0.5, 0.1177], ["Ga", 0.6667, 0.8333, 0.1177], ["Ga", 0.5, 0.0, 0.1177], ["Ga", 0.6667, 0.3333, 0.1177], ["Ga", 0.8333, 0.6667, 0.1177], ["Ga", 0.8333, 0.1667, 0.1177], ["N", 0.1667, 0.6667, 0.1322], ["N", 0.3333, 1.0, 0.1322], ["N", 0.1667, 0.1667, 0.1322], ["N", 0.3333, 0.5, 0.1322], ["N", 0.5, 0.8333, 0.1322], ["N", 0.5, 0.3333, 0.1322], ["N", 0.6667, 0.6667, 0.1322], ["N", 0.8333, 1.0, 0.1322], ["N", 0.6667, 0.1667, 0.1322], ["N", 0.8333, 0.5, 0.1322], ["N", 0.0, 0.8333, 0.1322], ["N", 1.0, 0.3333, 0.1322], ["Ga", 0.1667, 0.6667, 0.1765], ["Ga", 0.3333, 1.0, 0.1765], ["Ga", 0.1667, 0.1667, 0.1765], ["Ga", 0.3333, 0.5, 0.1765], ["Ga", 0.5, 0.8333, 0.1765], ["Ga", 0.5, 0.3333, 0.1765], ["Ga", 0.6667, 0.6667, 0.1765], ["Ga", 0.8333, 1.0, 0.1765], ["Ga", 0.6667, 0.1667, 0.1765], ["Ga", 0.8333, 0.5, 0.1765], ["Ga", 0.0, 0.8333, 0.1765], ["Ga", 1.0, 0.3333, 0.1765], ["N", 0.0, 0.5, 0.191], ["N", 0.1667, 0.8333, 0.191], ["N", 0.0, 0.0, 0.191], ["N", 0.1667, 0.3333, 0.191], ["N", 0.3333, 0.6667, 0.191], ["N", 0.3333, 0.1667, 0.191], ["N", 0.5, 0.5, 0.191], ["N", 0.6667, 0.8333, 0.191], ["N", 0.5, 0.0, 0.191], ["N", 0.6667, 0.3333, 0.191], ["N", 0.8333, 0.6667, 0.191], ["N", 0.8333, 0.1667, 0.191], ["Ga", 0.0, 0.5, 0.2354], ["Ga", 0.1667, 0.8333, 0.2354], ["Ga", 0.0, 0.0, 0.2354], ["Ga", 0.1667, 0.3333, 0.2354], ["Ga", 0.3333, 0.6667, 0.2354], ["Ga", 0.3333, 0.1667, 0.2354], ["Ga", 0.5, 0.5, 0.2354], ["Ga", 0.6667, 0.8333, 0.2354], ["Ga", 0.5, 0.0, 0.2354], ["Ga", 0.6667, 0.3333, 0.2354], ["Ga", 0.8333, 0.6667, 0.2354], ["Ga", 0.8333, 0.1667, 0.2354], ["N", 0.1667, 0.6667, 0.2499], ["N", 0.3333, 1.0, 0.2499], ["N", 0.1667, 0.1667, 0.2499], ["N", 0.3333, 0.5, 0.2499], ["N", 0.5, 0.8333, 0.2499], ["N", 0.5, 0.3333, 0.2499], ["N", 0.6667, 0.6667, 0.2499], ["N", 0.8333, 1.0, 0.2499], ["N", 0.6667, 0.1667, 0.2499], ["N", 0.8333, 0.5, 0.2499], ["N", 0.0, 0.8333, 0.2499], ["N", 1.0, 0.3333, 0.2499], ["H", 0.3333, 1.0, 0.273], ["H", 0.1667, 0.1667, 0.273], ["H", 0.3333, 0.5, 0.273], ["H", 0.5, 0.8333, 0.273], ["H", 0.6667, 0.6667, 0.273], ["H", 0.6667, 0.1667, 0.273], ["H", 0.8333, 0.5, 0.273], ["H", 0.0, 0.8333, 0.273], ["H", 1.0, 0.3333, 0.273], ["N", 0.482, 0.8384, 0.8535], ["Ti", 0.4648, 0.1582, 0.8334], ["Ti", 0.6793, 0.6971, 0.7673], ["O", 0.1575, 0.8417, 0.9604], ["Ti", 0.3314, 0.8968, 0.8615], ["O", 0.326, 0.6587, 0.6773], ["Ti", 0.8507, 0.4861, 0.9371], ["N", 0.0183, 0.882, 0.7312], ["O", 0.0187, 0.3617, 0.7216], ["O", 0.5171, 0.5785, 0.8551], ["N", 0.6715, 0.3476, 0.9557], ["O", 0.4715, 0.4972, 0.6759], ["O", 0.9189, 0.6195, 0.9022], ["Tb", 0.3498, 0.8614, 0.7095], ["Ti", 0.349, 0.9911, 0.7778], ["O", 0.7396, 0.8888, 0.839], ["N", 0.6816, 0.3441, 0.6791], ["N", 0.4826, 0.9474, 0.763], ["Tb", 0.0185, 0.3193, 0.9262], ["N", 0.4184, 0.1799, 0.7891], ["O", 0.9845, 0.4814, 0.9589], ["Ti", 0.0967, 0.525, 0.7962], ["N", 0.857, 0.166, 0.84], ["Tb", 0.4928, 0.8249, 0.9273], ["N", 0.5358, 0.681, 0.7943], ["N", 0.7235, 0.2629, 0.794], ["O", 0.0195, 0.0371, 0.6782], ["O", 0.7851, 0.6379, 0.6743], ["O", 0.5605, 0.3447, 0.9016], ["Ti", 0.831, 0.9902, 0.9335], ["O", 0.8292, 0.5397, 0.7286], ["O", 0.2591, 0.361, 0.9065], ["Ti", 0.6808, 0.0135, 0.86], ["O", 0.1786, 0.2836, 0.8462], ["O", 0.8741, 0.8366, 0.9092], ["O", 0.3731, 0.9623, 0.8197], ["O", 0.184, 0.1962, 0.7245], ["Ti", 0.9016, 0.8865, 0.8231], ["O", 0.8436, 0.4579, 0.8516], ["Tb", 0.6283, 0.1748, 0.9152], ["O", 0.3265, 0.0353, 0.7284], ["N", 0.0578, 0.3416, 0.7859], ["Tb", 0.1732, 0.1484, 0.886], ["O", 0.3254, 0.1894, 0.6761], ["O", 0.6409, 0.4785, 0.776], ["O", 0.6921, 0.0096, 0.9022], ["O", 0.1773, 0.3716, 0.9608], ["O", 0.9838, 0.1255, 0.9067], ["O", 0.1644, 0.8472, 0.7763], ["Ti", 0.4495, 0.7635, 0.7698], ["O", 0.0052, 0.4959, 0.6759], ["Ti", 0.8477, 0.3372, 0.6993], ["Ti", 0.3437, 0.5035, 0.9389], ["Ti", 0.5068, 0.6631, 0.6989], ["N", 0.4884, 0.4892, 0.9566], ["Ti", 0.1596, 0.5292, 0.7029], ["O", 0.3361, 0.0875, 0.8627], ["O", 0.8492, 0.1509, 0.9561], ["N", 0.6793, 0.8598, 0.9544], ["O", 0.5017, 0.0418, 0.6799], ["O", 0.8624, 0.6574, 0.9592], ["O", 0.9731, 0.968, 0.9601], ["O", 0.8357, 0.3479, 0.9101], ["Ti", 0.5459, 0.2039, 0.7062], ["O", 0.1384, 0.9392, 0.9107], ["O", 0.2865, 0.4636, 0.724], ["N", 0.871, 0.7724, 0.7827], ["Ti", 0.9801, 0.8287, 0.9395], ["Ti", 0.9203, 0.9553, 0.758], ["O", 0.8451, 0.7148, 0.8487], ["Ti", 0.7821, 0.2823, 0.834], ["Tb", 0.6761, 0.5104, 0.8663], ["Ti", 0.9945, 0.818, 0.8755], ["O", 0.4496, 0.74, 0.7286], ["O", 0.1594, 0.6622, 0.7234], ["Ti", 0.9967, 0.7311, 0.7603], ["O", 0.3955, 0.9522, 0.9033], ["N", 0.1421, 0.7639, 0.8633], ["Ti", 0.9992, 0.1802, 0.6978], ["O", 0.1113, 0.5183, 0.8375], ["N", 0.6159, 0.1474, 0.856], ["Ti", 0.0286, 0.2131, 0.8197], ["N", 0.3502, 0.1589, 0.9517], ["O", 0.9298, 0.1168, 0.7369], ["N", 0.723, 0.8768, 0.7573], ["N", 0.7035, 0.2472, 0.7311], ["Ti", 0.4671, 0.3601, 0.7934], ["O", 0.3458, 0.6599, 0.9593], ["O", 0.1829, 0.8814, 0.6788], ["Ti", 0.167, 0.3267, 0.7538], ["Ti", 0.7687, 0.4133, 0.7677], ["Ti", 0.0254, 0.5685, 0.8719], ["Ti", 0.5059, 0.3428, 0.941], ["Ti", 0.5604, 0.7372, 0.8356], ["O", 0.6222, 0.8004, 0.6757], ["Ti", 0.3004, 0.981, 0.9376], ["O", 0.4988, 0.3429, 0.7188], ["O", 0.4163, 0.6264, 0.9063], ["O", 0.1182, 0.5116, 0.8957], ["Ti", 0.6927, 0.519, 0.7034], ["O", 0.475, 0.9924, 0.9562], ["O", 0.5233, 0.3543, 0.8335], ["Tb", 0.7287, 0.0971, 0.7627], ["O", 0.2699, 0.652, 0.7816], ["O", 0.6213, 0.6257, 0.7254], ["N", 0.0369, 0.9701, 0.8522], ["N", 0.9501, 0.5476, 0.7801], ["Tb", 0.2834, 0.4976, 0.8682], ["N", 0.9794, 0.0521, 0.7958], ["O", 0.3104, 0.3584, 0.7774], ["Ti", 0.1572, 0.0005, 0.7063], ["N", 0.8529, 0.1914, 0.6783], ["O", 0.1655, 0.3305, 0.6758], ["Ti", 0.3369, 0.3298, 0.7005]]}, "structure_after_r2scan": {"lattice_angstrom": [[9.567, 5.524, 0.0], [-9.567, 5.524, 0.0], [0.0, 0.0, 44.137]], "sites_fractional": [["Ga", 0.001, 0.5021, 0.6342], ["Ga", 0.1673, 0.84, 0.6378], ["Ga", 0.0013, 0.004, 0.6364], ["Ga", 0.1665, 0.3345, 0.6341], ["Ga", 0.3334, 0.6689, 0.6349], ["Ga", 0.3321, 0.1692, 0.6345], ["Ga", 0.4987, 0.5017, 0.6336], ["Ga", 0.6637, 0.833, 0.6355], ["Ga", 0.5028, 0.0099, 0.6379], ["Ga", 0.6706, 0.338, 0.6364], ["Ga", 0.8301, 0.6669, 0.6347], ["Ga", 0.8345, 0.1697, 0.6356], ["N", 0.1675, 0.6732, 0.622], ["N", 0.3345, 0.0033, 0.6217], ["N", 0.166, 0.1676, 0.6201], ["N", 0.3325, 0.5027, 0.6201], ["N", 0.4991, 0.8402, 0.6222], ["N", 0.502, 0.3355, 0.6212], ["N", 0.6644, 0.6683, 0.62], ["N", 0.8323, 0.9999, 0.6221], ["N", 0.6681, 0.1702, 0.6214], ["N", 0.8352, 0.503, 0.6205], ["N", 0.9994, 0.8358, 0.6225], ["N", 0.001, 0.3354, 0.62], ["Ga", 0.1668, 0.6681, 0.5773], ["Ga", 0.3338, 0.0001, 0.5774], ["Ga", 0.1665, 0.1666, 0.5765], ["Ga", 0.333, 0.5002, 0.5763], ["Ga", 0.5, 0.835, 0.5775], ["Ga", 0.5007, 0.3334, 0.5769], ["Ga", 0.6665, 0.6671, 0.5764], ["Ga", 0.8334, 0.0, 0.5774], ["Ga", 0.6665, 0.1668, 0.5772], ["Ga", 0.8333, 0.5, 0.5767], ["Ga", 0.0004, 0.8339, 0.5776], ["Ga", 0.0001, 0.3334, 0.5764], ["N", 0.0, 0.5, 0.5623], ["N", 0.1667, 0.8333, 0.5623], ["N", 0.0, 0.0, 0.5623], ["N", 0.1667, 0.3333, 0.5623], ["N", 0.3333, 0.6667, 0.5623], ["N", 0.3333, 0.1667, 0.5623], ["N", 0.5, 0.5, 0.5623], ["N", 0.6667, 0.8333, 0.5623], ["N", 0.5, 0.0, 0.5623], ["N", 0.6667, 0.3333, 0.5623], ["N", 0.8333, 0.6667, 0.5623], ["N", 0.8333, 0.1667, 0.5623], ["Ga", 0.0, 0.5, 0.518], ["Ga", 0.1667, 0.8333, 0.518], ["Ga", 0.0, 0.0, 0.518], ["Ga", 0.1667, 0.3333, 0.518], ["Ga", 0.3333, 0.6667, 0.518], ["Ga", 0.3333, 0.1667, 0.518], ["Ga", 0.5, 0.5, 0.518], ["Ga", 0.6667, 0.8333, 0.518], ["Ga", 0.5, 0.0, 0.518], ["Ga", 0.6667, 0.3333, 0.518], ["Ga", 0.8333, 0.6667, 0.518], ["Ga", 0.8333, 0.1667, 0.518], ["N", 0.1667, 0.6667, 0.5035], ["N", 0.3333, 1.0, 0.5035], ["N", 0.1667, 0.1667, 0.5035], ["N", 0.3333, 0.5, 0.5035], ["N", 0.5, 0.8333, 0.5035], ["N", 0.5, 0.3333, 0.5035], ["N", 0.6667, 0.6667, 0.5035], ["N", 0.8333, 1.0, 0.5035], ["N", 0.6667, 0.1667, 0.5035], ["N", 0.8333, 0.5, 0.5035], ["N", 0.0, 0.8333, 0.5035], ["N", 1.0, 0.3333, 0.5035], ["Ga", 0.1667, 0.6667, 0.4592], ["Ga", 0.3333, 1.0, 0.4592], ["Ga", 0.1667, 0.1667, 0.4592], ["Ga", 0.3333, 0.5, 0.4592], ["Ga", 0.5, 0.8333, 0.4592], ["Ga", 0.5, 0.3333, 0.4592], ["Ga", 0.6667, 0.6667, 0.4592], ["Ga", 0.8333, 1.0, 0.4592], ["Ga", 0.6667, 0.1667, 0.4592], ["Ga", 0.8333, 0.5, 0.4592], ["Ga", 0.0, 0.8333, 0.4592], ["Ga", 1.0, 0.3333, 0.4592], ["N", 0.0, 0.5, 0.4447], ["N", 0.1667, 0.8333, 0.4447], ["N", 0.0, 0.0, 0.4447], ["N", 0.1667, 0.3333, 0.4447], ["N", 0.3333, 0.6667, 0.4447], ["N", 0.3333, 0.1667, 0.4447], ["N", 0.5, 0.5, 0.4447], ["N", 0.6667, 0.8333, 0.4447], ["N", 0.5, 0.0, 0.4447], ["N", 0.6667, 0.3333, 0.4447], ["N", 0.8333, 0.6667, 0.4447], ["N", 0.8333, 0.1667, 0.4447], ["Ga", 0.0, 0.5, 0.4003], ["Ga", 0.1667, 0.8333, 0.4003], ["Ga", 0.0, 0.0, 0.4003], ["Ga", 0.1667, 0.3333, 0.4003], ["Ga", 0.3333, 0.6667, 0.4003], ["Ga", 0.3333, 0.1667, 0.4003], ["Ga", 0.5, 0.5, 0.4003], ["Ga", 0.6667, 0.8333, 0.4003], ["Ga", 0.5, 0.0, 0.4003], ["Ga", 0.6667, 0.3333, 0.4003], ["Ga", 0.8333, 0.6667, 0.4003], ["Ga", 0.8333, 0.1667, 0.4003], ["N", 0.1667, 0.6667, 0.3858], ["N", 0.3333, 1.0, 0.3858], ["N", 0.1667, 0.1667, 0.3858], ["N", 0.3333, 0.5, 0.3858], ["N", 0.5, 0.8333, 0.3858], ["N", 0.5, 0.3333, 0.3858], ["N", 0.6667, 0.6667, 0.3858], ["N", 0.8333, 1.0, 0.3858], ["N", 0.6667, 0.1667, 0.3858], ["N", 0.8333, 0.5, 0.3858], ["N", 0.0, 0.8333, 0.3858], ["N", 1.0, 0.3333, 0.3858], ["H", 0.3333, 1.0, 0.3627], ["H", 0.1667, 0.1667, 0.3627], ["H", 0.3333, 0.5, 0.3627], ["H", 0.5, 0.8333, 0.3627], ["H", 0.6667, 0.6667, 0.3627], ["H", 0.6667, 0.1667, 0.3627], ["H", 0.8333, 0.5, 0.3627], ["H", 0.0, 0.8333, 0.3627], ["H", 1.0, 0.3333, 0.3627], ["Ga", 0.9997, 0.4953, 0.0009], ["Ga", 0.1657, 0.8296, 0.0028], ["Ga", 0.9972, 0.996, 0.0023], ["Ga", 0.1683, 0.3352, 0.0017], ["Ga", 0.335, 0.6639, 0.001], ["Ga", 0.3337, 0.1631, 0.9974], ["Ga", 0.5, 0.4986, 1.0], ["Ga", 0.6668, 0.8317, 0.997], ["Ga", 0.4986, 0.9969, 0.9989], ["Ga", 0.6684, 0.3315, 0.9993], ["Ga", 0.8335, 0.6613, 0.001], ["Ga", 0.8344, 0.1608, 0.9986], ["N", 0.1664, 0.6625, 0.0146], ["N", 0.3336, 0.999, 0.0145], ["N", 0.1681, 0.1645, 0.0132], ["N", 0.336, 0.4993, 0.0162], ["N", 0.5014, 0.8331, 0.0142], ["N", 0.4991, 0.3291, 0.014], ["N", 0.6681, 0.6658, 0.0136], ["N", 0.8318, 0.9966, 0.0151], ["N", 0.6676, 0.1632, 0.013], ["N", 0.8337, 0.4961, 0.0153], ["N", 0.9989, 0.8297, 0.0157], ["N", 0.9974, 0.3283, 0.0149], ["Ga", 0.1668, 0.6657, 0.059], ["Ga", 0.3344, 0.001, 0.0587], ["Ga", 0.1678, 0.1666, 0.0583], ["Ga", 0.3342, 0.5003, 0.0594], ["Ga", 0.501, 0.8339, 0.0582], ["Ga", 0.4997, 0.3326, 0.0582], ["Ga", 0.6667, 0.6672, 0.0581], ["Ga", 0.8322, 0.9995, 0.0587], ["Ga", 0.667, 0.1662, 0.0579], ["Ga", 0.833, 0.4993, 0.0591], ["Ga", 0.9994, 0.8326, 0.0595], ["Ga", 0.999, 0.3321, 0.0589], ["N", 0.0, 0.5, 0.0733], ["N", 0.1667, 0.8333, 0.0733], ["N", 0.0, 0.0, 0.0733], ["N", 0.1667, 0.3333, 0.0733], ["N", 0.3333, 0.6667, 0.0733], ["N", 0.3333, 0.1667, 0.0733], ["N", 0.5, 0.5, 0.0733], ["N", 0.6667, 0.8333, 0.0733], ["N", 0.5, 0.0, 0.0733], ["N", 0.6667, 0.3333, 0.0733], ["N", 0.8333, 0.6667, 0.0733], ["N", 0.8333, 0.1667, 0.0733], ["Ga", 0.0, 0.5, 0.1177], ["Ga", 0.1667, 0.8333, 0.1177], ["Ga", 0.0, 0.0, 0.1177], ["Ga", 0.1667, 0.3333, 0.1177], ["Ga", 0.3333, 0.6667, 0.1177], ["Ga", 0.3333, 0.1667, 0.1177], ["Ga", 0.5, 0.5, 0.1177], ["Ga", 0.6667, 0.8333, 0.1177], ["Ga", 0.5, 0.0, 0.1177], ["Ga", 0.6667, 0.3333, 0.1177], ["Ga", 0.8333, 0.6667, 0.1177], ["Ga", 0.8333, 0.1667, 0.1177], ["N", 0.1667, 0.6667, 0.1322], ["N", 0.3333, 1.0, 0.1322], ["N", 0.1667, 0.1667, 0.1322], ["N", 0.3333, 0.5, 0.1322], ["N", 0.5, 0.8333, 0.1322], ["N", 0.5, 0.3333, 0.1322], ["N", 0.6667, 0.6667, 0.1322], ["N", 0.8333, 1.0, 0.1322], ["N", 0.6667, 0.1667, 0.1322], ["N", 0.8333, 0.5, 0.1322], ["N", 0.0, 0.8333, 0.1322], ["N", 1.0, 0.3333, 0.1322], ["Ga", 0.1667, 0.6667, 0.1765], ["Ga", 0.3333, 1.0, 0.1765], ["Ga", 0.1667, 0.1667, 0.1765], ["Ga", 0.3333, 0.5, 0.1765], ["Ga", 0.5, 0.8333, 0.1765], ["Ga", 0.5, 0.3333, 0.1765], ["Ga", 0.6667, 0.6667, 0.1765], ["Ga", 0.8333, 1.0, 0.1765], ["Ga", 0.6667, 0.1667, 0.1765], ["Ga", 0.8333, 0.5, 0.1765], ["Ga", 0.0, 0.8333, 0.1765], ["Ga", 1.0, 0.3333, 0.1765], ["N", 0.0, 0.5, 0.191], ["N", 0.1667, 0.8333, 0.191], ["N", 0.0, 0.0, 0.191], ["N", 0.1667, 0.3333, 0.191], ["N", 0.3333, 0.6667, 0.191], ["N", 0.3333, 0.1667, 0.191], ["N", 0.5, 0.5, 0.191], ["N", 0.6667, 0.8333, 0.191], ["N", 0.5, 0.0, 0.191], ["N", 0.6667, 0.3333, 0.191], ["N", 0.8333, 0.6667, 0.191], ["N", 0.8333, 0.1667, 0.191], ["Ga", 0.0, 0.5, 0.2354], ["Ga", 0.1667, 0.8333, 0.2354], ["Ga", 0.0, 0.0, 0.2354], ["Ga", 0.1667, 0.3333, 0.2354], ["Ga", 0.3333, 0.6667, 0.2354], ["Ga", 0.3333, 0.1667, 0.2354], ["Ga", 0.5, 0.5, 0.2354], ["Ga", 0.6667, 0.8333, 0.2354], ["Ga", 0.5, 0.0, 0.2354], ["Ga", 0.6667, 0.3333, 0.2354], ["Ga", 0.8333, 0.6667, 0.2354], ["Ga", 0.8333, 0.1667, 0.2354], ["N", 0.1667, 0.6667, 0.2499], ["N", 0.3333, 1.0, 0.2499], ["N", 0.1667, 0.1667, 0.2499], ["N", 0.3333, 0.5, 0.2499], ["N", 0.5, 0.8333, 0.2499], ["N", 0.5, 0.3333, 0.2499], ["N", 0.6667, 0.6667, 0.2499], ["N", 0.8333, 1.0, 0.2499], ["N", 0.6667, 0.1667, 0.2499], ["N", 0.8333, 0.5, 0.2499], ["N", 0.0, 0.8333, 0.2499], ["N", 1.0, 0.3333, 0.2499], ["H", 0.3333, 1.0, 0.273], ["H", 0.1667, 0.1667, 0.273], ["H", 0.3333, 0.5, 0.273], ["H", 0.5, 0.8333, 0.273], ["H", 0.6667, 0.6667, 0.273], ["H", 0.6667, 0.1667, 0.273], ["H", 0.8333, 0.5, 0.273], ["H", 0.0, 0.8333, 0.273], ["H", 1.0, 0.3333, 0.273], ["N", 0.4853, 0.8313, 0.8541], ["Ti", 0.4671, 0.1514, 0.8338], ["Ti", 0.6793, 0.6815, 0.7687], ["O", 0.1593, 0.84, 0.9607], ["Ti", 0.3346, 0.892, 0.8615], ["O", 0.3283, 0.6562, 0.6772], ["Ti", 0.8509, 0.4812, 0.9364], ["N", 0.0207, 0.882, 0.7319], ["O", 0.0225, 0.3529, 0.7214], ["O", 0.5256, 0.5758, 0.858], ["N", 0.6718, 0.3463, 0.9561], ["O", 0.475, 0.4917, 0.6759], ["O", 0.913, 0.6092, 0.9011], ["Tb", 0.3496, 0.8555, 0.7099], ["Ti", 0.3491, 0.9842, 0.7776], ["O", 0.7437, 0.8823, 0.8396], ["N", 0.6883, 0.345, 0.6796], ["N", 0.4878, 0.9426, 0.7651], ["Tb", 0.02, 0.3143, 0.9256], ["N", 0.4195, 0.1739, 0.7897], ["O", 0.9842, 0.4784, 0.9589], ["Ti", 0.1081, 0.5249, 0.7951], ["N", 0.8613, 0.1601, 0.8395], ["Tb", 0.4925, 0.8199, 0.9269], ["N", 0.5382, 0.6632, 0.7961], ["N", 0.7303, 0.2602, 0.794], ["O", 0.0227, 0.0341, 0.6783], ["O", 0.7914, 0.6403, 0.675], ["O", 0.5596, 0.3379, 0.902], ["Ti", 0.8296, 0.9861, 0.9333], ["O", 0.8338, 0.546, 0.7296], ["O", 0.2546, 0.3563, 0.907], ["Ti", 0.6841, 0.0066, 0.86], ["O", 0.1802, 0.2769, 0.8459], ["O", 0.8739, 0.8307, 0.909], ["O", 0.3711, 0.9575, 0.8201], ["O", 0.184, 0.1983, 0.7254], ["Ti", 0.9043, 0.8807, 0.8229], ["O", 0.8483, 0.4511, 0.8509], ["Tb", 0.6251, 0.1671, 0.9151], ["O", 0.3242, 0.0274, 0.7296], ["N", 0.0664, 0.3385, 0.7855], ["Tb", 0.1781, 0.1452, 0.8859], ["O", 0.3245, 0.1825, 0.6765], ["O", 0.6498, 0.4733, 0.777], ["O", 0.6949, 0.0043, 0.9024], ["O", 0.1762, 0.3695, 0.9613], ["O", 0.9863, 0.1181, 0.9072], ["O", 0.1675, 0.8323, 0.7757], ["Ti", 0.4669, 0.7622, 0.7696], ["O", 0.0066, 0.4901, 0.676], ["Ti", 0.854, 0.3322, 0.699], ["Ti", 0.3416, 0.4993, 0.9391], ["Ti", 0.509, 0.6585, 0.6995], ["N", 0.4859, 0.4833, 0.957], ["Ti", 0.1639, 0.522, 0.7019], ["O", 0.3421, 0.0845, 0.8639], ["O", 0.8515, 0.1468, 0.9566], ["N", 0.6807, 0.8555, 0.9549], ["O", 0.5037, 0.0392, 0.6803], ["O", 0.8655, 0.6549, 0.9593], ["O", 0.9737, 0.9643, 0.9603], ["O", 0.834, 0.3399, 0.9105], ["Ti", 0.5527, 0.2041, 0.7059], ["O", 0.1389, 0.9354, 0.9108], ["O", 0.3002, 0.4687, 0.7231], ["N", 0.8731, 0.7646, 0.7825], ["Ti", 0.9805, 0.8261, 0.9394], ["Ti", 0.9118, 0.9429, 0.7578], ["O", 0.851, 0.71, 0.8479], ["Ti", 0.7842, 0.275, 0.8339], ["Tb", 0.6838, 0.5056, 0.8671], ["Ti", 0.9957, 0.8134, 0.8753], ["O", 0.4567, 0.7421, 0.7283], ["O", 0.1621, 0.6507, 0.7234], ["Ti", 0.9975, 0.7239, 0.7596], ["O", 0.3964, 0.9471, 0.9037], ["N", 0.1455, 0.7616, 0.8643], ["Ti", 0.9986, 0.1725, 0.6985], ["O", 0.121, 0.5213, 0.8366], ["N", 0.6186, 0.1396, 0.8563], ["Ti", 0.0323, 0.2069, 0.8185], ["N", 0.3521, 0.1551, 0.9525], ["O", 0.9109, 0.0926, 0.7344], ["N", 0.7119, 0.8617, 0.7599], ["N", 0.7082, 0.2464, 0.7314], ["Ti", 0.4753, 0.3555, 0.794], ["O", 0.3477, 0.6572, 0.9598], ["O", 0.1841, 0.8749, 0.6795], ["Ti", 0.1862, 0.3376, 0.7542], ["Ti", 0.7761, 0.4085, 0.7672], ["Ti", 0.0293, 0.565, 0.8704], ["Ti", 0.5061, 0.3386, 0.941], ["Ti", 0.5656, 0.7289, 0.8366], ["O", 0.6261, 0.7958, 0.6763], ["Ti", 0.2998, 0.9769, 0.9374], ["O", 0.5003, 0.3377, 0.7189], ["O", 0.4109, 0.6196, 0.9066], ["O", 0.1172, 0.5059, 0.8949], ["Ti", 0.6983, 0.5187, 0.7035], ["O", 0.4752, 0.9887, 0.9566], ["O", 0.5289, 0.3484, 0.8341], ["Tb", 0.7309, 0.0916, 0.7631], ["O", 0.2833, 0.6399, 0.78], ["O", 0.6201, 0.6178, 0.726], ["N", 0.0397, 0.9654, 0.8519], ["N", 0.9578, 0.542, 0.7792], ["Tb", 0.2853, 0.4928, 0.8674], ["N", 0.9778, 0.0447, 0.7948], ["O", 0.3229, 0.3616, 0.7783], ["Ti", 0.1588, 0.996, 0.7067], ["N", 0.854, 0.1867, 0.6783], ["O", 0.1701, 0.3295, 0.676], ["Ti", 0.3398, 0.3268, 0.7]]}, "definitions": "The barrier for holes is the channel's valence edge less the insulator's, and that for electrons is the insulator's conduction edge less the channel's. By our own rule, the glass's valence edge passes over one filled level for every 20 anions, which in oxides usually puts it 0.2 to 0.7 eV under the highest, and with nitrogen can put it further. Its conduction edge passes over up to as many empty levels that are spread over fewer than ten atoms.", "run_times": ["r²SCAN and HSE06 on the channel's crystal in our DFT code (4 atoms): 11 s on 16 vCPUs (Intel Xeon).", "melt, quench and vibrations of the glass with PET-MAD, 6 runs (106 atoms): 1,986 to 2,286 s each on 4 vCPUs (AMD EPYC).", "r²SCAN relaxation of the glass in our DFT code, 6 runs (106 atoms): 221 to 423 s each on 16 vCPUs (Intel Xeon).", "levels of the glass in our DFT code, once with HSE06 and twice with dielectric-dependent PBE0, 6 runs (106 atoms): 435 to 721 s each on 16 vCPUs (Intel Xeon).", "melt and quench of the insulator on the channel with PET-MAD, 10 runs (282 atoms): 935 to 2,429 s each on 16 vCPUs (AMD EPYC, Intel Xeon).", "r²SCAN relaxation of the stack in our DFT code, 10 runs (372 atoms): 418 to 1,130 s each on 16 vCPUs (Intel Xeon)."]}